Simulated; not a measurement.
{"formula": "Fe2BP3O12", "space_group": "P6_3/m", "property": "band gap", "method": {"name": "HSE06, without phonons or spin–orbit coupling", "program": "dft", "known_error": "In our tests on 44 magnetic insulators of 3d metals, HSE06 missed the measured gap, mostly an edge of absorption, by 0.7 eV on average, and was usually too wide."}, "notes": ["HSE06's band edges were sought on its k-mesh, at points where the ground state's bands lie at or near their edges, and where its own levels pointed to a narrower gap. So a place that symmetry doesn't fix is usually taken from those bands, and is only rough.", "Excitations within a partly filled d shell can absorb light far below this gap.", "Coordinates of k are in the reciprocal axes of the conventional cell.", "The remaining notes are on the crystal's structure and ground state.", "r²SCAN+U can choose the wrong magnetic order, or give one to a crystal that really has none."], "values": {"band_gap_eV": 4.11, "gap_type": "indirect", "valence_top_at": "L", "conduction_bottom_at": "Γ", "least_direct_gap_eV": 4.15, "least_direct_gap_at": "near k = (0.33, 0, 0.44)", "sizes_of_the_largest_moments_within_atomic_spheres_μB": {"Fe": 4.05}}, "structure": {"cell": {"a": 8.038, "c": 7.439}, "sites": [["Fe", "4f", "1/3", "2/3", 0.0484], ["B", "2a", 0, 0, 0.25], ["P", "6h", 0.3601, 0.0451, 0.25], ["O", "6h", 0.0576, 0.1902, 0.25], ["O", "6h", 0.1251, 0.5219, 0.25], ["O", "12i", 0.1629, 0.7298, 0.5798]], "relaxed_in": "r²SCAN+U (U = 2.5 eV on Fe)", "starting_structure": "a measured one from the Crystallography Open Database"}, "ground_state": {"method": "r²SCAN+U", "program": "dft", "energy_above_hull_meV_per_atom": 0, "band_gap_eV": 2.99, "magnetic_order": "antiferromagnetic"}, "run_times": {"this_property": ["HSE06 single point with band energies (36 atoms, 3×3×3 k-mesh, bands at 2 k-points, spin-polarised): 5.1 min on 16 vCPUs (AMD EPYC)."]}}